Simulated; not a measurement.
{"formula": "La2ZrPt4Ge3", "space_group": "P-4m2", "property": "orbital make-up of the electronic states", "method": {"name": "r²SCAN, with Löwdin's projections of the states", "program": "our DFT code", "known_error": "In our tests on 61 crystals, our DFT code and VASP agreed within 0.05 eV on a centre and 1 point on a share nine times in ten, but another choice of orbitals often changes a share by 10 to 60% of itself, and typically moves a centre by 0.1 eV, or by 0.3 for an early metal's d and 0.7 for a metal's p."}, "notes": ["Our DFT code projects the states on free atoms' orbitals, made orthogonal by Löwdin's method, and our own script averages over energy, so counts and shares are approximate.", "A shell's centre is the mean energy of the middle 80% of its filled states, over all its element's atoms, and its marks are the means around their 10% and 90% points. Its count includes its share of the bonds, so a formally empty shell has one too.", "Energies are from the Fermi level, and states are counted down to −12 eV, or −17 for La 5d, Zr 4d, Ge 4s and Ge 4p. A shell may have gaps between its marks, so its centre is a mean and needn't be a level. Weight in a distant band can pull a mark far out, and the centre too.", "Densities of states are of both spins, and are converged to about 5%, except beside narrow peaks and in dips. Those at the Fermi level are averaged over about 0.1 eV, so beside a steep edge they take in its tail.", "The rest of the states lies in shells that aren't named, such as most elements' outer s, or in no orbital, as between the atoms. Most metals' empty p shells aren't projected on, so their neighbours' counts and shares take in part of that weight.", "The d shell of La is wide enough to take in part of the neighbours' states, so its weight in the filled states and at the Fermi level can be too high.", "The f shell of La is empty in the free atom, so its count is mixed in from other states, and its weight in the filled states and at the Fermi level depends much on the projection.", "These states are calculated without spin–orbit coupling, which would split Pt 5d."], "values": {"filled_shells": {"La 5d": {"electrons_per_atom": 2.1, "centre_eV": -2.59, "lower_mark_eV": -7.3, "upper_mark_eV": -0.3}, "La 4f": {"electrons_per_atom": 0.2, "centre_eV": -2.13, "lower_mark_eV": -5.1, "upper_mark_eV": -0.2}, "Zr 4d": {"electrons_per_atom": 3.0, "centre_eV": -2.67, "lower_mark_eV": -5.6, "upper_mark_eV": -0.2}, "Pt 5d": {"electrons_per_atom": 8.9, "centre_eV": -3.89, "lower_mark_eV": -5.4, "upper_mark_eV": -2.0}, "Ge 4s": {"electrons_per_atom": 1.4, "centre_eV": -9.28, "lower_mark_eV": -10.4, "upper_mark_eV": -3.1}, "Ge 4p": {"electrons_per_atom": 2.9, "centre_eV": -3.64, "lower_mark_eV": -6.0, "upper_mark_eV": -0.7}}, "states_at_the_fermi_level_per_eV_per_atom": 0.62, "mean_states_per_eV_per_atom_in_ranges_from_the_fermi_level": {"−1.5 to 0 eV": 0.59, "−0.3 to 0 eV": 0.72, "0 to 0.3 eV": 0.63, "0 to 1.5 eV": 0.44}, "shares_at_the_fermi_level_percent": {"La 5d": 23, "Pt 5d": 21, "Ge 4p": 19, "Zr 4d": 19, "La 4f": 4, "Ge 4s": 3, "the rest": 11}, "states_at_the_fermi_level_per_eV_per_atom_of_its_element": {"La 5d": 0.72, "La 4f": 0.12, "Zr 4d": 1.17, "Pt 5d": 0.33, "Ge 4s": 0.062, "Ge 4p": 0.4}}, "structure": {"cell": {"a": 4.368, "c": 10.617}, "sites": [["La", "2g", 0, 0.5, 0.2651], ["Zr", "1a", 0, 0, 0], ["Pt", "1c", 0.5, 0.5, 0.5], ["Pt", "1d", 0, 0, 0.5], ["Pt", "2g", 0, 0.5, 0.8571], ["Ge", "1b", 0.5, 0.5, 0], ["Ge", "2g", 0, 0.5, 0.6254]], "relaxed_in": "r²SCAN", "starting_structure": "a calculated one from the Alexandria database"}, "ground_state": {"method": "r²SCAN", "program": "our DFT code", "energy_above_hull_meV_per_atom": 99, "magnetic_order": "none"}, "notes_on_the_results": {"notes": ["Within 1.5 eV of the Fermi level the density of states, per eV and atom and averaged over about 0.1 eV, is highest (0.80) at −0.20 eV. It stays above half of that from −1.33 to +0.68 eV. Within 1.5 eV of the Fermi level it is lowest (0.18) at +0.90 eV."]}, "run_times": {"this_property": ["Our DFT code, r²SCAN single point with density of states (10 atoms, 256 k-points, 1,575-point k-mesh for the density of states): 32 s on 16 vCPUs (AMD EPYC)."]}}